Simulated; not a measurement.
{"material": "Al0.67Sc0.33N with Gd on 12.5% of the cation sites, stress-free", "series": ["Wurtzites with 6 Gd on cation sites, in a cell of 48 formula units, stress-free: the host changes", "Al0.67Sc0.33N with 6 X on cation sites, in a cell of 48 formula units, stress-free: the element X changes", "Al0.67Sc0.33N with n Gd on cation sites, in a cell of 48 formula units, stress-free: the number n changes"], "method": "Plane-wave PAW DFT in our DFT code, with static nuclei, in a neutral periodic cell of 48 formula units, Al26Sc16Gd6N48. Structures were searched with the learned potential PET-MAD, which also proposed the steps, and relaxed on r²SCAN+rVV10's forces at the k-point (¼, ¼, ¼). Values in r²SCAN, PBEsol and LDA are each relaxed again in that functional, on its own lattice, and HSE06's are single points on the r²SCAN+rVV10 structures. Energies, gaps and charges are taken on four k-points that include Γ, after a search for lower electronic states, which also tries spin in the main method, and in the others if the gap is narrow. A gap is between the last filled and the first empty level there, a defect's included. The smooth cutoff is centred at 570 eV, or 510 eV in HSE06. The cell's size and c/a are free, and it keeps its hexagonal or cubic shape. The cations are in one fixed quasi-random arrangement. The 4f shell of Gd is held in the core. Coordinations are Hoppe's effective ones, with their weighted bond lengths. The layered structure is the wurtzite's own cell, relaxed with each column's mean buckling held at zero, so it needn't be a minimum. Rock salt and zinc blende have a quasi-random arrangement of their own. Two cells' levels are lined up by the mean electrostatic potential at their N atoms. There is no vibrational, surface or interface energy.", "known_errors": ["The checks against measurements give mean differences, for r²SCAN+rVV10 unless another method is named. Our marks were set beforehand. A value's is in brackets, and changes between compositions or stresses have to be within 50% of their size, with 80% going the right way.", "The lattice constant a, against AlScN and GaScN films: 0.8% off on 13 values (mark 1%); the changes are 31% off; 9 of 9 go the right way. This met our marks.", "The ratio c/a, against AlScN, AlBN, GaScN and ZnMgO films: 0.9% off on 20 values (mark 1.5%); the changes are 33% off; 12 of 12 go the right way. This met our marks.", "The HSE06 gap, against AlScN, AlBN, AlYN and ZnMgO films: 12% off on 13 values (mark 10%); the changes are 39% off; 7 of 8 go the right way. This missed our marks.", "The dopant's share past which rock salt is lower than wurtzite, against where it first appears in films: 33% off on 4 values (mark 25%). This missed our marks. It's 49% against 35 to 40% in AlScN, 37% against 58% in ZnMgO, and 19% against 30% in AlCrN.", "Other dopants weren't checked, nor the effects of vacancies or strain.", "VASP's r²SCAN+rVV10 differs by 1% on 7 energies (of 339 meV per formula unit on average).", "In undoped crystals, on 33 energies (of 350 meV per formula unit on average), the differences from the RPA are 3% for r²SCAN+rVV10, 5% for r²SCAN, 9% for PBEsol, 6% for LDA and 4% for HSE06.", "A doped cell's stress-free phases are searched twice, the second time harder. So a lower form may remain.", "Another quasi-random arrangement of the dopants changed 36 energies between phases by 5% on average, and 27 meV per formula unit at most."], "energy_over_the_wurtzite_phase_meV_per_formula_unit": {"layered hexagonal (held flat)": {"r²SCAN+rVV10": 112.5, "r²SCAN": 121.5, "PBEsol": 78.1, "LDA": 73.3, "HSE06": 111.4, "methods_agree_on_the_sign": "yes"}, "rock salt": {"r²SCAN+rVV10": 166.1, "r²SCAN": 207.1, "PBEsol": 98.2, "LDA": 81.2, "HSE06": 182.5, "methods_agree_on_the_sign": "yes"}, "zinc blende": {"r²SCAN+rVV10": 141.7, "r²SCAN": 139.2, "PBEsol": 135.9, "LDA": 141.8, "HSE06": 144.5, "methods_agree_on_the_sign": "yes"}}, "lowest_of_these": {"r²SCAN+rVV10": "wurtzite", "r²SCAN": "wurtzite", "PBEsol": "wurtzite", "LDA": "wurtzite", "HSE06": "wurtzite"}, "changes": {"from": "AlN with Sc on 33.3% of the cation sites, stress-free", "the layered hexagonal (held flat) phase's energy over the wurtzite phase's, in meV per formula unit": {"r²SCAN+rVV10": 36.9, "r²SCAN": 35.2, "PBEsol": 37.4, "LDA": 42.3, "HSE06": 37.3, "methods_agree_on_the_sign": "yes"}, "the rock salt phase's energy over the wurtzite phase's, in meV per formula unit": {"r²SCAN+rVV10": 64.2, "r²SCAN": 59.7, "PBEsol": 71.8, "LDA": 77.9, "HSE06": 73.5, "methods_agree_on_the_sign": "yes"}, "the zinc blende phase's energy over the wurtzite phase's, in meV per formula unit": {"r²SCAN+rVV10": 38.1, "r²SCAN": 37.1, "PBEsol": 37.0, "LDA": 38.6, "HSE06": 37.6, "methods_agree_on_the_sign": "yes"}, "the wurtzite phase's gap, in eV": {"r²SCAN+rVV10": -0.41, "r²SCAN": -0.43, "PBEsol": -0.32, "LDA": -0.31, "HSE06": -0.45, "methods_agree_on_the_sign": "yes"}, "the wurtzite phase's last filled and first empty levels, in eV": {"HSE06": [0.22, -0.23]}}, "phases": {"wurtzite": {"search": "PET-MAD relaxed 51 starts, of which 51 kept this phase, and r²SCAN+rVV10 refined 2.", "r²SCAN+rVV10": {"a_A": 3.367, "c_A": 5.041, "c_over_a": 1.497, "mean_u": 0.4027, "least_and_most_buckling_of_a_column_A": [0.25, 0.64], "volume_per_cation_site_A3": 24.74, "by_element": {"Al": {"coordination": 3.9, "bond_A": 1.917, "bader_charge_e": 2.48}, "Sc": {"coordination": 4.0, "bond_A": 2.099, "bader_charge_e": 1.88}, "Gd": {"coordination": 4.2, "bond_A": 2.259, "bader_charge_e": 1.86}, "N": {"coordination": 3.6, "bond_A": 1.983, "bader_charge_e": -2.21}}}, "r²SCAN": {"a_A": 3.37, "c_A": 5.062}, "PBEsol": {"a_A": 3.372, "c_A": 5.008}, "LDA": {"a_A": 3.348, "c_A": 4.95}, "gap_eV": {"r²SCAN+rVV10": 3.29, "r²SCAN": 3.32, "PBEsol": 2.87, "LDA": 2.83, "HSE06": 4.13}}, "layered hexagonal (held flat)": {"r²SCAN+rVV10": {"a_A": 3.517, "c_A": 4.452, "c_over_a": 1.266, "mean_u": 0.5, "least_and_most_buckling_of_a_column_A": [0.0, 0.0], "volume_per_cation_site_A3": 23.84, "by_element": {"Al": {"coordination": 4.2, "bond_A": 1.98, "bader_charge_e": 2.5}, "Sc": {"coordination": 4.8, "bond_A": 2.134, "bader_charge_e": 1.88}, "Gd": {"coordination": 4.9, "bond_A": 2.274, "bader_charge_e": 1.85}, "N": {"coordination": 4.2, "bond_A": 2.05, "bader_charge_e": -2.21}}}, "r²SCAN": {"a_A": 3.522, "c_A": 4.461}, "PBEsol": {"a_A": 3.52, "c_A": 4.431}, "LDA": {"a_A": 3.492, "c_A": 4.39}, "gap_eV": {"r²SCAN+rVV10": 1.38, "r²SCAN": 1.41, "PBEsol": 1.0, "LDA": 0.92, "HSE06": 2.13}, "last_filled_and_first_empty_levels'_shifts_from_the_wurtzite_phase_eV": {"HSE06": [1.19, -0.81]}}, "rock salt": {"search": "PET-MAD relaxed 51 starts, of which 51 kept this phase, and r²SCAN+rVV10 refined 2.", "r²SCAN+rVV10": {"a_A": 4.379, "volume_per_cation_site_A3": 20.99, "by_element": {"Al": {"coordination": 5.2, "bond_A": 2.063, "bader_charge_e": 2.5}, "Sc": {"coordination": 5.5, "bond_A": 2.187, "bader_charge_e": 1.89}, "Gd": {"coordination": 5.7, "bond_A": 2.327, "bader_charge_e": 1.87}, "N": {"coordination": 5.1, "bond_A": 2.121, "bader_charge_e": -2.22}}}, "r²SCAN": {"a_A": 4.391}, "PBEsol": {"a_A": 4.365}, "LDA": {"a_A": 4.328}, "gap_eV": {"r²SCAN+rVV10": 1.26, "r²SCAN": 1.34, "PBEsol": 0.77, "LDA": 0.69, "HSE06": 1.94}, "last_filled_and_first_empty_levels'_shifts_from_the_wurtzite_phase_eV": {"HSE06": [1.04, -1.15]}}, "zinc blende": {"search": "PET-MAD relaxed 51 starts, of which 51 kept this phase, and r²SCAN+rVV10 refined 2.", "r²SCAN+rVV10": {"a_A": 4.644, "volume_per_cation_site_A3": 25.04, "by_element": {"Al": {"coordination": 4.0, "bond_A": 1.923, "bader_charge_e": 2.48}, "Sc": {"coordination": 4.0, "bond_A": 2.086, "bader_charge_e": 1.86}, "Gd": {"coordination": 4.0, "bond_A": 2.246, "bader_charge_e": 1.83}, "N": {"coordination": 3.7, "bond_A": 1.987, "bader_charge_e": -2.19}}}, "r²SCAN": {"a_A": 4.653}, "PBEsol": {"a_A": 4.642}, "LDA": {"a_A": 4.603}, "gap_eV": {"r²SCAN+rVV10": 2.76, "r²SCAN": 2.8, "PBEsol": 2.37, "LDA": 2.35, "HSE06": 3.53}, "last_filled_and_first_empty_levels'_shifts_from_the_wurtzite_phase_eV": {"HSE06": [-0.02, -0.63]}}}, "r²SCAN+rVV10_structure_of_the_wurtzite_phase": {"cell_A": [[10.1, 0.0, 0.0], [0.0, 11.662, 0.0], [0.0, 0.0, 10.081]], "fractional_positions": {"Al": "0.9997 0.0077 0.0048; 0.1661 0.2364 0.0170; 0.9891 0.1533 0.2493; 0.9876 0.0058 0.5019; 0.9971 0.1520 0.7587; 0.1585 0.9295 0.2558; 0.0037 0.5073 0.5098; 0.9959 0.6751 0.7662; 0.1595 0.9234 0.7537; 0.3455 0.1621 0.2607; 0.5094 0.4046 0.2680; 0.5151 0.2414 0.5048; 0.3420 0.4977 0.0226; 0.4960 0.7583 0.0015; 0.5108 0.9222 0.2577; 0.5044 0.7538 0.5028; 0.5031 0.9141 0.7464; 0.8372 0.2366 0.0047; 0.6654 0.1622 0.2556; 0.6700 0.0047 0.5040; 0.8273 0.2311 0.5037; 0.6737 0.1557 0.7502; 0.8268 0.9321 0.2537; 0.6646 0.5004 0.5029; 0.6643 0.6797 0.7619; 0.8369 0.9267 0.7567", "Sc": "0.1711 0.4093 0.2327; 0.0006 0.4899 0.9993; 0.1685 0.7599 0.9809; 0.1581 0.7614 0.5135; 0.3284 0.9962 0.0103; 0.4958 0.2494 0.9944; 0.3403 0.9894 0.4813; 0.3346 0.1524 0.7421; 0.5012 0.4163 0.7235; 0.3371 0.6852 0.2395; 0.3407 0.5129 0.4729; 0.3453 0.6748 0.7478; 0.6633 0.0032 0.9934; 0.8309 0.3998 0.2596; 0.8279 0.7679 0.9864; 0.6542 0.6678 0.2400", "Gd": "0.1598 0.2442 0.4825; 0.1824 0.4142 0.7622; 0.9980 0.6754 0.2378; 0.8366 0.4044 0.7284; 0.6609 0.4954 0.9890; 0.8145 0.7568 0.5073", "N": "0.9957 0.9990 0.1929; 0.1670 0.2243 0.2128; 0.9721 0.1556 0.4335; 0.1574 0.4341 0.4475; 0.9982 0.9962 0.6927; 0.1527 0.2293 0.7049; 0.0026 0.1657 0.9521; 0.1841 0.4043 0.9984; 0.9931 0.4870 0.1989; 0.1760 0.7805 0.1875; 0.9991 0.6614 0.4613; 0.1434 0.9307 0.4423; 0.0089 0.5231 0.7043; 0.1553 0.7600 0.7282; 0.9955 0.6662 0.9600; 0.1520 0.9346 0.9398; 0.3386 0.0007 0.2264; 0.5026 0.2470 0.2072; 0.3617 0.1641 0.4505; 0.5173 0.4023 0.4612; 0.3325 0.9780 0.6939; 0.5181 0.2354 0.6948; 0.3220 0.1642 0.9521; 0.4700 0.4148 0.9302; 0.3575 0.4979 0.2176; 0.4998 0.7745 0.1864; 0.3378 0.6956 0.4529; 0.5275 0.9090 0.4452; 0.3441 0.5145 0.6750; 0.5202 0.7607 0.6900; 0.3452 0.6573 0.9653; 0.4920 0.9088 0.9341; 0.6620 0.0070 0.2013; 0.8293 0.2271 0.1932; 0.6672 0.1631 0.4456; 0.8345 0.4112 0.4773; 0.6669 0.9956 0.6994; 0.8367 0.2118 0.6882; 0.6760 0.1723 0.9376; 0.8434 0.3905 0.9540; 0.6596 0.4857 0.2117; 0.8136 0.7758 0.2034; 0.6371 0.6511 0.4430; 0.8292 0.9402 0.4422; 0.6628 0.5246 0.7003; 0.8327 0.7597 0.7376; 0.6511 0.6846 0.9498; 0.8445 0.9397 0.9413"}}, "run_times": ["one phase's search with PET-MAD, and its r²SCAN+rVV10 relaxations in our DFT code, 6 runs (96 atoms): 149 to 294 s each on 8 vCPUs (AMD EPYC, Intel Xeon).", "one route's r²SCAN+rVV10 relaxations and elastic bands in our DFT code, with starts and steps from PET-MAD (96 atoms): 1,237 s on 8 vCPUs (AMD EPYC).", "r²SCAN+rVV10 single points in our DFT code, with a search for lower electronic states and Bader charges (96 atoms): 374 s on 16 vCPUs (AMD EPYC).", "the phases, bands and saddle relaxed again in r²SCAN, in our DFT code, with steps from PET-MAD (96 atoms): 840 s on 8 vCPUs (AMD EPYC).", "r²SCAN single points in our DFT code, with a search for lower electronic states (96 atoms): 211 s on 16 vCPUs (AMD EPYC).", "the phases, bands and saddle relaxed again in PBEsol, in our DFT code, with steps from PET-MAD (96 atoms): 507 s on 8 vCPUs (AMD EPYC).", "PBEsol single points in our DFT code, with a search for lower electronic states (96 atoms): 96 s on 16 vCPUs (AMD EPYC).", "the phases, bands and saddle relaxed again in LDA, in our DFT code, with steps from PET-MAD (96 atoms): 363 s on 8 vCPUs (AMD EPYC).", "LDA single points in our DFT code, with a search for lower electronic states (96 atoms): 133 s on 16 vCPUs (AMD EPYC).", "HSE06 single points in our DFT code, with a search for lower electronic states (96 atoms): 87 s on one H200."]}